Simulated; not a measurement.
{"formula": "C16H12CoN6S2", "space_group": "C2/c", "property": "magnetic ground state among collinear orders", "method": {"name": "r²SCAN+rVV10", "program": "dft", "known_error": "On insulators without a U in our tests, it told rightly whether a magnet has a net moment or is an antiferromagnet in 124 of 135, missed measured ordered moments by 0.4 μB on average, and gave an order to 9 of 22 that really have none. Its competing phases and elements may have used any of our builds. Put on one zero, their energies agreed within 0.13 meV per atom in nine of ten, but about one magnetic run in fifty ended in another state."}, "notes": ["The moments are spins alone, and a site's is that within a sphere whose radius is about 0.4 of its atom's shortest bond.", "Without a U, the gap in r²SCAN+rVV10 of a compound with moments on an open d shell can be several times too narrow."], "caution": "Some of these results are doubtful; see the notes after them.", "values": {"magnetic_order": "ferromagnetic", "kind_of_order_is_decided_in_this_method": false, "net_moment_μB_per_formula_unit": 3.0, "magnetisation_T": 0.085, "site_moments_μB": {"Co": 2.53}, "list_of_orders": [{"order": "spins opposed in none of the Co–Co pairs at 5.50 Å, none at 7.47 Å and all at 10.73 Å", "energy_meV_per_magnetic_atom": -0.2}, {"order": "spins opposed in none of the Co–Co pairs at 5.50 Å, all at 7.47 Å and half at 10.73 Å", "energy_meV_per_magnetic_atom": 0.0}, {"order": "parallel spins", "energy_meV_per_magnetic_atom": 0}, {"order": "spins opposed in half of the Co–Co pairs at 5.50 Å, all at 7.47 Å and half at 10.73 Å", "energy_meV_per_magnetic_atom": 0.6}, {"order": "spins opposed in all of the Co–Co pairs at 5.50 Å, none at 7.47 Å and all at 10.73 Å", "energy_meV_per_magnetic_atom": 1.3}]}, "structure": {"cell": {"a": 21.742, "b": 7.47, "c": 11.004, "beta": 113.24}, "sites": [["Co", "4a", 0, 0, 0], ["C", "8f", 0.0662, 0.2974, 0.2216], ["C", "8f", 0.106, 0.0903, 0.8684], ["C", "8f", 0.1379, 0.1765, 0.6864], ["C", "8f", 0.1558, 0.1179, 0.8178], ["C", "8f", 0.188, 0.1931, 0.6387], ["C", "8f", 0.2232, 0.0871, 0.8998], ["C", "8f", 0.2276, 0.3877, 0.1484], ["C", "8f", 0.2456, 0.3368, 0.2795], ["N", "8f", 0.0468, 0.1869, 0.1391], ["N", "8f", 0.0656, 0.064, 0.9101], ["N", "8f", 0.071, 0.2163, 0.605], ["H", "8f", 0.0482, 0.2867, 0.655], ["H", "8f", 0.0684, 0.2902, 0.5249], ["H", "8f", 0.1743, 0.2381, 0.5376], ["H", "8f", 0.1755, 0.4086, 0.0849], ["H", "8f", 0.207, 0.319, 0.3176], ["H", "8f", 0.2359, 0.0459, 1.0012], ["S", "8f", 0.0934, 0.4491, 0.3362]], "relaxed_in": "r²SCAN+rVV10", "starting_structure": "a measured one from the Crystallography Open Database"}, "ground_state": {"method": "r²SCAN+rVV10", "program": "dft", "energy_above_hull_meV_per_atom": 237}, "notes_on_the_results": {"notes": ["By their coarse meshes of k-points, the list's energies can be several meV off.", "The magnetic order is undecided, since the lowest states are too close to rank with confidence. One of them has opposed spins and no net moment, and the values are for another.", "No state is clearly lower than this one, of those found from nine collinear starts. The list's distances and energies, per Co, are from rougher runs with fewer k-points, on the structure relaxed from parallel spins. With the full k-points, and relaxed only where that promised a gain, the best other state lies 0.1 meV per Co lower. That is so slight that parallel spins are shown by convention. In the rougher runs, an opposed order at +1.4 meV per Co has a gap in r²SCAN+rVV10 that is 0.06 eV wider than parallel spins'. The list leaves out further states, from +0.7 up."]}}